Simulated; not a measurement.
{"formula": "LiCuNpS3", "space_group": "Cmcm", "property": "refractive index and optical absorption", "method": {"name": "r²SCAN by independent particles, moved to HSE06's gap, without excitons, local fields, phonons or spin–orbit coupling", "program": "dft", "known_error": "We have no test on magnets, and in our tests on 54 other crystals with direct gaps over 1.2 eV, it missed the refractive index measured below the gap by 3% on average."}, "notes": ["In a magnet one shift for all transitions is crude, and those within an ion's own shell, which colour many such crystals, are missing. With Np, spin–orbit coupling could lower the edge by anything from almost nothing to about 1.2 eV, and no value from this spectrum is corrected for that. If p, d or f levels of Np form a band edge, spin–orbit coupling mixes them, which can brighten a weak or forbidden transition, though not one that parity forbids. r²SCAN misplaces the f levels of Np, so the transitions from or to them are unreliable.", "Spin–orbit coupling, which is left out, splits a partly filled f shell, and may change the gap and this spectrum markedly.", "The onsets share the error of HSE06's gap. We have no test on such magnets, and in our tests on four magnetic dioxides of actinides HSE06 missed the measured gap by 0.3 eV on average.", "The remaining notes are on the crystal's structure and ground state.", "A partly filled 5f shell has several states in r²SCAN, and a calculation can end in one that is up to 0.1 eV per atom above the lowest, with another gap and another ranking of the magnetic orders.", "The ground state's moments on neptunium are the spins alone, without the orbital moments that spin–orbit coupling brings. The real moments on neptunium, and their order, may be quite different, or they may vanish.", "r²SCAN puts the filled 5f levels of neptunium too high and the empty ones too low, so the real gap may be much wider than r²SCAN's.", "r²SCAN can choose the wrong magnetic order, or give one to a crystal that really has none."], "caution": "Some of these results are doubtful; see the notes after them.", "structure": {"cell": {"a": 3.872, "b": 12.123, "c": 10.338}, "sites": [["Li", "4c", 0, 0.2492, 0.25], ["Cu", "4c", 0, 0.5231, 0.25], ["Np", "4a", 0, 0, 0], ["S", "4c", 0, 0.914, 0.25], ["S", "8f", 0, 0.3613, 0.5777]], "relaxed_in": "r²SCAN", "starting_structure": "a calculated one from the Open Quantum Materials Database"}, "values": {"refractive_index_at_long_wavelengths": 2.65, "electronic_permittivity": 7.03, "refractive_index_at_589_nm": 3.29, "refractive_index_at_589_nm_by_polarisation": {"along a": 3.7, "along b": 2.73, "along c": 3.36}, "birefringence_at_long_wavelengths": 0.376, "birefringence_at_589_nm": 0.97, "abbe_number": null, "onset_of_direct_absorption_at_1_per_μm_eV": 2.04, "onset_above_band_gap_eV": 0.03, "onset_of_direct_absorption_at_10_per_μm_eV": 2.23, "direct_absorption_at_589_nm_per_μm": 5.0, "efficiency_of_an_ideal_solar_cell_0.5_μm_thick_by_direct_absorption_percent": 21.6}, "ground_state": {"method": "r²SCAN", "program": "dft", "energy_above_hull_meV_per_atom": 6, "magnetic_order": "antiferromagnetic"}, "notes_on_the_results": {"notes": ["Every transition is moved up by 0.98 eV, which makes the least direct gap 2.03 eV, as in HSE06. That is also its band gap, to within 0.02 eV.", "The transition across r²SCAN's least direct gap is forbidden or nearly so: its Kane energy 2|p|²/m is under 0.01 eV. The first transition at that point whose mean Kane energy is 1 eV or more lies 2.06 eV higher.", "The polarisations' onsets lie close together: their spread, from where one reaches 1 per μm to where all do, is 0.04 eV.", "Up to 9 eV, the mean ε₂, smoothed by 0.1 eV, has peaks of 5.1 at 4.1 eV and 7.5 at 5.8 eV.", "Light of 589 nm lies above the direct gap, so the index there is the real part of a complex one, which we haven't tested and which can change fast with the wavelength. The mean index rises by 0.0104 from 656 to 486 nm, for an Abbe number of 219.2, which doesn't count, since the crystal absorbs at or near those wavelengths.", "Sunlight (AM1.5G) offers 14.2 mA/cm² above the band gap of 2.02 eV, of which a film 500 nm thick on a mirror, with no reflection at its front, absorbs 13.7. With only the radiative loss of a perfect absorber with that gap, a film's efficiency would be 21.6%."]}, "run_times": {"this_property": ["HSE06 single point with band energies, with its SCF unconverged, 2 runs (24 atoms, 20 k-points, bands at 4 k-points, spin-polarised): 1.9 to 8.0 min each on 16 vCPUs.", "PBEsol+U single point, 2 runs (24 atoms, 12 k-points, spin-polarised): 77 s to 4.0 min each on 4 vCPUs (Intel Xeon).", "PBEsol+U search for the lowest filling of the orbitals (24 atoms, 12 k-points, spin-polarised, light settings): 3.9 min on 4 vCPUs (Intel Xeon).", "HSE06 single point with band energies (24 atoms, 20 k-points, bands at 4 k-points, spin-polarised): 11 min on 32 vCPUs (Intel Xeon).", "r²SCAN single point with independent-particle optics, 2 runs (24 atoms, 80 k-points, spin-polarised): 9.8 min (1 k-point for the optics, 82 empty bands) and 73 min (141 empty bands, k·p interpolation between the k-points) on 16 vCPUs (Intel Xeon).", "Together these used 31 vCPU-hours."]}}